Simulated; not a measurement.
{"formula": "BaCu2Zn5", "space_group": "Immm", "property": "plasma frequency and Fermi velocity", "method": {"name": "r²SCAN", "program": "The DFT code and BoltzTraP2 26.3.1", "known_error": "In our tests on 28 metals, its plasma frequencies missed the measured ones by 13% in the median and were mostly too high, most of all in the magnets Fe and FeSn, at 1.7 and 2.6 times the measured."}, "notes": ["BoltzTraP2 interpolated the bands from 1976 irreducible k-points. The sums over the Fermi surface are at 300 K, without spin–orbit coupling. The plasma frequency is Drude's, unscreened. All electrons are taken to have one mean free path λ, which isn't calculated. Correlations that make electrons heavier are left out."], "values": {"plasma_frequency_eV": 5.46, "rms_fermi_velocity_1e5_m_per_s": 6.43, "resistivity_times_mean_free_path_1e-16_ohm_m2": 12.0, "lowest_plasma_frequency_eV": 4.62, "highest_plasma_frequency_eV": 6.53, "resistivity_times_mean_free_path_along_best_axis_1e-16_ohm_m2": 8.88, "resistivity_times_mean_free_path_along_worst_axis_1e-16_ohm_m2": 15.7}, "structure": {"cell": {"a": 4.073, "b": 7.168, "c": 10.106}, "sites": [["Ba", "2a", 0, 0, 0], ["Cu", "4j", 0.5, 0, 0.2621], ["Zn", "2d", 0.5, 0, 0.5], ["Zn", "8l", 0, 0.1805, 0.3359]], "relaxed_in": "r²SCAN", "starting_structure": "a calculated one from the Alexandria database"}, "ground_state": {"method": "r²SCAN", "program": "dft", "energy_above_hull_meV_per_atom": 98, "magnetic_order": "none"}, "notes_on_the_results": {"notes": ["The plasma frequency is 6.53 eV along a, 5.03 along b and 4.62 along c, with a root mean square of 5.46. On their own k-mesh, these sums have 0.51 states per eV and atom at the Fermi level.", "The resistivity times λ is 8.88 × 10⁻¹⁶ Ω m² along a, 13.8 along b and 15.7 along c, with a harmonic mean of 12.0."]}, "run_times": {"this_property": ["r²SCAN single point with band energies (8 atoms, 288 k-points, bands at 98 k-points): 21 s on 4 vCPUs (AMD EPYC).", "r²SCAN single point with band energies, 7 runs (8 atoms, 288 k-points): from 16 s to 27 s (both of those: bands at 320 k-points) on 16 vCPUs, summing to 2.5 min.", "BoltzTraP2, band interpolation and Boltzmann transport, 4 runs (8 atoms, 6 bands): from 8 s (98 irreducible k-points) to 26 s (1,976 irreducible k-points) on 4 vCPUs (AMD EPYC), summing to 54 s.", "Together these used 45 vCPU-minutes."]}}